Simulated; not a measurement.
{"formula": "La2Ru2Sn", "space_group": "C2/c", "property": "plasma frequency and Fermi velocity", "method": {"name": "r²SCAN", "program": "The DFT code and BoltzTraP2 26.3.1", "known_error": "In our tests on 28 metals, its plasma frequencies missed the measured ones by 13% in the median and were mostly too high, most of all in the magnets Fe and FeSn, at 1.7 and 2.6 times the measured."}, "notes": ["BoltzTraP2 interpolated the bands from 1784 irreducible k-points. The sums over the Fermi surface are at 300 K, without spin–orbit coupling. The plasma frequency is Drude's, unscreened. All electrons are taken to have one mean free path λ, which isn't calculated. Correlations that make electrons heavier are left out."], "values": {"plasma_frequency_eV": 1.95, "rms_fermi_velocity_1e5_m_per_s": 3.27, "resistivity_times_mean_free_path_1e-16_ohm_m2": 44.5, "lowest_plasma_frequency_eV": 1.46, "highest_plasma_frequency_eV": 2.32, "resistivity_times_mean_free_path_along_best_axis_1e-16_ohm_m2": 31.9, "resistivity_times_mean_free_path_along_worst_axis_1e-16_ohm_m2": 73.6}, "structure": {"cell": {"a": 10.22, "b": 5.835, "c": 8.272, "beta": 105.61}, "sites": [["La", "8f", 0.1433, 0.1527, 0.1452], ["Ru", "8f", 0.146, 0.3438, 0.5104], ["Sn", "4e", 0, 0.6258, 0.25]], "relaxed_in": "r²SCAN", "starting_structure": "a calculated one from the Open Quantum Materials Database"}, "ground_state": {"method": "r²SCAN", "program": "dft", "energy_above_hull_meV_per_atom": 34, "magnetic_order": "none"}, "notes_on_the_results": {"notes": ["The plasma frequency is 2.32 eV at 6° from [10−1], 1.98 along b and 1.46 at 19° from [101], with a root mean square of 1.95. On their own k-mesh, these sums have 0.32 states per eV and atom at the Fermi level.", "The resistivity times λ is 31.9 × 10⁻¹⁶ Ω m² at 3° from [10−1], 44.3 along b and 73.6 at 15° from [101], with a harmonic mean of 44.5."]}, "run_times": {"this_property": ["r²SCAN single point with band energies, 8 runs (10 atoms, 200 k-points): from 16 s (bands at 93 k-points) to 39 s (bands at 892 k-points) on 16 vCPUs (AMD EPYC), summing to 4.0 min.", "BoltzTraP2, band interpolation and Boltzmann transport, 4 runs (10 atoms, 7 bands): from 4 s (93 irreducible k-points) to 20 s (1,784 irreducible k-points) on 4 vCPUs (AMD EPYC), summing to 34 s.", "Together these used 67 vCPU-minutes."]}}